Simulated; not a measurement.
{"property": "capture of carriers at a defect's level", "host": "α-quartz SiO₂", "formula": "SiO2", "space_group": "P3_221", "defect": "B on a site of Si", "symbol": "B_Si", "level": "(+1/0)", "method": "Every value is calculated by DFT, and not measured, in our plane-wave PAW DFT code. Each is under its method's name: the screened hybrid HSE06; DD-r²SCAN, which is r²SCAN with a share of 1/ε∞ = 0.417 of unscreened exact exchange; the middle-range hybrid HISS; or plain r²SCAN, whose gap is too narrow. The cell has 144 sites, on r²SCAN's lattice, with one mean-value k-point and smooth cutoffs centred on 510 eV (HSE06 and HISS) and 540 eV (DD-r²SCAN and r²SCAN). Each charge's start came from a search of many sites, shapes and spins in r²SCAN and HSE06, on an earlier build. HSE06 relaxed those starts. To find two states that a downhill path joins, one charge's structure is then given the other charge and relaxed. Each method relaxed both states at those spins, and followed each along the line through the minima, with closed shells kept unpolarised. Lower electronic states were searched for at both minima's structures, and not at the other points. The points take a looser SCF tolerance than the default, which moved a test's energy by under 0.2 meV. Where the carrier leaves its orbital on the defect, the difference of the two curves is extended as a straight line. Levels have Kumagai and Oba's correction (Phys. Rev. B 89, 195205), and count from that method's own band edges. The ions beyond the cell are added, as a second vibration that a point charge displaces, to the relaxation energies, Huang–Rhys factors, light, barriers and cross-sections. Cross-sections follow Alkauskas, Yan and Van de Walle (Phys. Rev. B 90, 075202), on each method's anharmonic curves. All take HSE06's electron–phonon coupling with the bands within 26 meV of the edge, uncorrected for the cell's charge, and a point charge's Sommerfeld factor at HSE06's harmonic mean mass. That analysis is by our own code. There is no spin–orbit coupling, dispersion term, vibrational entropy or narrowing of the gap by vibrations.", "lab_check": {"result": "This kind missed most of the marks that were set before it was compared with measurements. Only its levels passed. The figures are HSE06's, mostly for Si, Ge and GaN, and no gate oxide or silicon nitride was checked.", "levels": "Passed in HSE06 and DD-r²SCAN, and missed in the other two. 55 of 57 were found, and missed by 0.13 eV on average (10% of the gap), and by up to 0.67. DD-r²SCAN's missed by 0.13, HISS's by 0.18 and r²SCAN's by 0.28. Differences within a host missed by 0.14 eV, which is 90% of their mean size, though those over 0.2 eV had the right sign in 93% of pairs. The only three in oxides (Ga₂O₃ and ZnO) were all about 0.4 eV too shallow (34 to 71% of their depth). HSE06's gaps of GaN and AlN are 8% too narrow, and the other hybrids' 5 to 16% too wide. Oxides' gaps may be further off.", "relaxation_energies": "Missed. 20 were too large by 0.17 eV on average (53% of the measured mean), as an offset and not a factor, and the other hybrids' were larger still. In GaN about 0.07 eV of that comes from how the measured ones are defined. Changes within a host were good to 28%, and those over 0.1 eV had the right sign in 96% of pairs. Ten phonon energies were 37% too low, largely as they leave out the ions beyond the cell.", "light": "Missed. All 16 energies were too low, by 0.45 eV on average (17%; DD-r²SCAN's missed by 12% and HISS's by 11%) and by up to 1.3 in ZnO, though changes over 0.2 eV within a host all had the right sign. Ten widths in GaN were within 11% on average, but their order was unreliable.", "cross_sections": "Missed badly. 30 of 44 got a value. The 16 that release under three times their relaxation energy were off by a median factor of 10, and by up to 10⁵. The other 14 were off by a median factor of about 6,000, and by up to 10¹⁰ or more, nearly all too low, as were all 7 at attractive centres.", "barriers": "Missed. The cross-sections' own had a value for only 11, which missed by 0.02 eV on average, or as much as their size. Of the 16 classical barriers on the curves, 8 were under 0.1 eV, and the rest were 0.12 to 2.3 eV. So a high barrier or a small cross-section here doesn't show that the real capture is slow."}, "known_error": "A random sample, of 69 levels of 25 defects, was repeated in HSE06 in a cell about twice as large, at one k-point. In gaps over 2 eV the levels moved by 0.3% of the gap on average, the relaxation energies by 1.5% of their mean and the barriers by 5% of theirs. In narrower gaps those were 1.3%, 7% and 27%, the last mostly in a few cases. Cross-sections typically moved under twofold, but at worst by over 10⁵ (in Ge). By the later, fuller set of those repeats, about one in nine distances between the minima, and one in seven Huang–Rhys factors, moved by 10% or more. Searching 26 crossings in all coordinates changed their barriers by about 20% of their mean, and lowered 5 by over 0.1 eV. In a small cell, VASP's HSE06 repeated 172 sums of the two relaxation energies to 0.3% of their mean in the wider gaps, and to 0.5% in the narrower. In one more it ended in another electronic state, and was 55% higher. A barrier that rests on an extended curve is rough. Searching 61 defects again, with three times the random moves, found a lower state at 7 of their 183 stable charges (4%).", "definitions": "Q is the mass-weighted distance along the straight line from the higher charge's minimum (x = 0) to the lower's (x = 1). A charge's relaxation energy is its energy at the other's structure above its own minimum. Its phonon energy is from the cell's curvature along Q about that minimum, and its Huang–Rhys factor counts the phonons in its relaxation. A barrier on the curves is the least classical energy at which the two states meet, with the carrier at its band's edge. Tunnelling or a crossing off the line can make a real activation energy far lower, and a repulsive centre's field adds to it. Marcus's is (released − λ)²/4λ, for the mean relaxation energy λ, where the two are within twofold. A capture is inverted if it releases more than the final charge's relaxation energy. Light's energies are vertical ones, between the level and that band's edge. They're given where they lie in the gap and both charges keep the carrier on the defect, and don't show that it glows. A width is at half height, for a Gaussian. It takes one vibration along the line for all those in the cell, and so is narrower than they would give wherever soft and stiff ones both take part. A cross-section is for direct capture by many phonons alone, into one final structure, and is the coefficient over √(3kT/m), with the density-of-states mass. It leaves out capture through excited or hydrogen-like states, other vibrations, Auger capture and light, so a real one can be far larger. The carrier is taken to be in its band, though many oxides trap holes by themselves. A host's atom between the sites, with an empty site beside it, has sometimes just swung aside by about 1 Å, with its bonds whole. A small v is a vacancy.", "notes_with_values_in_HSE06_unless_they_name_another_method": ["Some of these results are doubtful; see the notes after them."], "band_gap_eV": {"HSE06": 7.82, "DD-r²SCAN": 10.58, "HISS": 8.97, "r²SCAN": 6.61}, "level_above_valence_band_eV": {"HSE06": 0.41, "DD-r²SCAN": 1.76, "HISS": 0.68, "r²SCAN": -0.12}, "distance_between_the_minima_u½Å": {"HSE06": 2.89, "DD-r²SCAN": 4.1, "HISS": 3.98, "r²SCAN": 2.13}, "longest_move_of_an_atom_Å": {"HSE06": 0.35, "DD-r²SCAN": 0.51, "HISS": 0.5, "r²SCAN": 0.2}, "part_of_each_relaxation_energy_from_ions_beyond_the_cell_eV": 0.33, "states": [{"charge": 1, "net_spin_μB": 2, "structure_in_HSE06": "One B lies on a 4-fold site of Si, with 4 O at 1.41 to 1.47 Å.", "relaxation_is_a_rough_one_from_an_extended_curve_in": "HSE06, HISS and r²SCAN", "relaxation_energy_eV": {"HSE06": 0.96, "DD-r²SCAN": 1.58, "HISS": 1.64, "r²SCAN": 0.56}, "phonon_energy_meV": {"HSE06": 29, "DD-r²SCAN": 43, "HISS": 43, "r²SCAN": 18}, "Huang_Rhys_factor": {"HSE06": 25.0, "DD-r²SCAN": 32.0, "HISS": 33.0, "r²SCAN": 15.0}}, {"charge": 0, "net_spin_μB": 1, "structure_in_HSE06": "One B lies on a 4-fold site of Si, with 4 O at 1.41 to 1.50 Å.", "relaxation_energy_eV": {"HSE06": 1.27, "DD-r²SCAN": 2.17, "HISS": 2.02, "r²SCAN": 0.64}, "phonon_energy_meV": {"HSE06": 35, "DD-r²SCAN": 37, "HISS": 36, "r²SCAN": 26}, "Huang_Rhys_factor": {"HSE06": 30.0, "DD-r²SCAN": 53.0, "HISS": 49.0, "r²SCAN": 15.0}}], "electron_capture": {"reaction": "B_Si(+1) + e⁻ → B_Si(0)", "centre": "attractive", "energy_released_eV": {"HSE06": 7.41, "DD-r²SCAN": 8.83, "HISS": 8.3, "r²SCAN": 6.73}, "barrier_rests_on_an_extended_curve_in": "HSE06, DD-r²SCAN, HISS and r²SCAN", "barrier_on_the_curves_eV": {"HSE06": "over 2.5", "DD-r²SCAN": "over 2.5", "HISS": "over 2.5", "r²SCAN": "over 2.5"}, "Marcus's_barrier_eV": {"HSE06": "over 2.5", "DD-r²SCAN": "over 2.5", "HISS": "over 2.5", "r²SCAN": "over 2.5"}, "emitted_light_eV": {"HSE06": 6.14, "DD-r²SCAN": 6.65, "HISS": 6.27, "r²SCAN": 6.09}, "its_width_at_0_K_eV": {"DD-r²SCAN": 0.64, "HISS": 0.62, "r²SCAN": 0.53}, "absorbed_light_that_frees_the_carrier_eV": {"DD-r²SCAN": 10.41}, "doubts_on_the_cross_section": "In HSE06 the capture releases over three times its relaxation energy, where one vibration gives far too little, and other routes usually take over. The coupling was taken at a minimum beyond the stretch over which the curves follow one orbital, so it may be another orbital's. An attractive centre often captures much faster through its hydrogen-like states.", "direct_multiphonon_cross_section_at_300_K_cm²": {"HSE06": "under 1e-24"}, "in_HSE06": {"coupling_eV_per_u½Å": 0.037, "coupling_taken_at": "B_Si(+1)", "Sommerfeld_factor_at_300_K": 25.0}}, "hole_capture": {"reaction": "B_Si(0) + h⁺ → B_Si(+1)", "centre": "neutral", "energy_released_eV": {"HSE06": 0.41, "DD-r²SCAN": 1.76, "HISS": 0.68, "r²SCAN": -0.12}, "barrier_rests_on_an_extended_curve_in": "HSE06, HISS and r²SCAN", "barrier_on_the_curves_eV": {"DD-r²SCAN": 0.02}, "Marcus's_barrier_eV": {"HSE06": 0.11, "DD-r²SCAN": 0.0, "HISS": 0.18, "r²SCAN": 0.22}, "emitted_light_eV": {"DD-r²SCAN": 0.17}, "absorbed_light_that_frees_the_carrier_eV": {"HSE06": 1.68, "DD-r²SCAN": 3.93, "HISS": 2.7, "r²SCAN": 0.52}, "doubts_on_the_cross_section": "The coupling was taken at a minimum beyond the stretch over which the curves follow one orbital, so it may be another orbital's.", "direct_multiphonon_cross_section_at_300_K_cm²": {"HSE06": 1.3e-16}, "in_HSE06": {"coupling_eV_per_u½Å": 0.0087, "coupling_taken_at": "B_Si(+1)", "Sommerfeld_factor_at_300_K": 1.0, "coefficient_at_300_K_cm³_per_s": 7.6e-10, "cross_section_cm²": {"150 K": 9.5e-17, "450 K": 1.7e-16}, "its_activation_energy_near_300_K_eV": 0.02}}, "agreement_between_methods": {"the_level_lies": {"in the gap's lower half": "HSE06, DD-r²SCAN and HISS", "outside the gap": "r²SCAN"}, "the_lower_barrier_on_the_curves_is": {"the hole's": "HSE06, DD-r²SCAN, HISS and r²SCAN"}, "the_electron's_capture_is": {"inverted": "HSE06, DD-r²SCAN, HISS and r²SCAN"}, "the_hole's_capture_is": {"not inverted": "HSE06, HISS and r²SCAN", "inverted": "DD-r²SCAN"}, "range_of_λ_among_the_hybrids_as_percent_of_its_mean": 47}, "atoms_in_HSE06": {"orbital_that_takes_the_carrier": "By Löwdin's projections at x = 0.5 and one k-point, which can make like atoms differ, it has 41% on O3 (mostly p), 28% on O2 (mostly p) and 6% on O5 (mostly p), and 2% on the half of the atoms that is furthest from the defect.", "bonds_and_near_distances_that_change_most_Å_from_+1_to_0": ["O2–O3 2.20 → 2.38", "O3–Si2 1.687 → 1.595", "O1–B1 1.411 → 1.497", "Si1–O2 1.662 → 1.595", "O3–B1 1.467 → 1.410", "O4–B1 1.467 → 1.503", "Si3–O4 1.687 → 1.651"], "columns": "atom | place at x = 0, in Å from the defect's middle | move to x = 1, in Å | moments at x = 0 and 1, in μB | Bader charges likewise", "nearest_atoms": ["B1 | 0.00 0.00 0.00 | -0.04 0.10 -0.11 | 0.03 0.01 | 2.47 2.47", "O1 | -0.91 -0.35 1.02 | 0.01 -0.13 -0.05 | 0.32 0.41 | -1.39 -1.29", "O2 | 0.15 -0.95 -1.03 | 0.04 0.10 -0.09 | 0.32 0.02 | -1.39 -1.64", "O3 | -0.29 1.19 -0.81 | -0.21 0.16 0.23 | 0.53 0.00 | -1.18 -1.65", "O4 | 1.17 0.32 0.82 | -0.07 0.02 0.01 | 0.53 0.45 | -1.18 -1.26", "Si1 | 1.10 -2.09 -1.78 | -0.03 0.06 0.03 | 0.01 0.00 | 3.35 3.35", "Si2 | -1.32 2.04 -1.84 | -0.01 0.03 0.10 | 0.01 0.00 | 3.35 3.35", "Si3 | 2.42 -0.13 1.86 | -0.07 0.02 -0.06 | 0.01 0.02 | 3.35 3.35", "O5 | -2.10 3.07 -0.92 | -0.16 0.17 -0.21 | 0.05 0.00 | -1.65 -1.68", "O6 | -2.81 5.64 -0.80 | -0.06 0.12 0.12 | 0.00 0.00 | -1.67 -1.68"]}, "curves_in_HSE06": {"columns": "x | Q in u½Å | the cell's energy in eV above its own minimum, of B_Si(+1) | of B_Si(0). Brackets mark a point that the curve leaves out, as one charge's electrons are changing their state there or before it, and a dash one that wasn't obtained.", "points": ["-1.64 | -4.73 | 2.593 | –", "-1.21 | -3.50 | 1.402 | –", "-0.81 | -2.35 | 0.613 | –", "-0.43 | -1.25 | 0.167 | (1.391)", "0.00 | 0.00 | 0.000 | (0.940)", "0.25 | 0.72 | 0.049 | 0.606", "0.50 | 1.44 | 0.179 | 0.283", "0.75 | 2.17 | 0.360 | 0.073", "1.00 | 2.89 | (0.561) | 0.000", "1.35 | 3.90 | (0.850) | 0.151", "1.69 | 4.89 | – | 0.612", "2.04 | 5.88 | – | 1.410", "2.39 | 6.90 | – | 2.606"]}, "host_crystal": {"primitive_cell_Å": ["4.9192 0.0000 0.0000", "-2.4596 4.2602 0.0000", "0.0000 0.0000 5.4160"], "supercell_matrix": [[-2, 1, 0], [-2, -3, 0], [2, 1, 2]], "nearest_image_Å": 13, "means_over_directions_in_r²SCAN": {"optical_permittivity": 2.4, "static_permittivity": 4.5, "mean_longitudinal_optical_phonon_meV": 124}, "masses_of_one_band_and_valley_in_HSE06": {"electron": {"density_of_states": 0.49, "harmonic_mean": 0.49}, "hole": {"density_of_states": 4.2, "harmonic_mean": 3.0}}}, "notes_on_the_results": {"notes_with_values_in_HSE06_unless_they_name_another_method": ["The search for starts, in HSE06 or r²SCAN, met a state well under its own lowest B_Si(+1), at this charge or another, in which the host had rearranged further or another defect had formed. That state wasn't taken as a start.", "This B_Si(0) lies 0.13 eV above the lowest that was found at that charge, and so is metastable. The level between the two charges' lowest states is at 0.28 eV from the valence band's edge.", "In HSE06 and HISS the carrier changes its orbital on the defect between the minima. The curves keep to one orbital, so barriers beyond that change are less sure.", "In DD-r²SCAN, HISS and r²SCAN an atom ended over 0.25 Å from its start, so the values are for another structure than HSE06's.", "In DD-r²SCAN the carrier moves to other atoms on the way to the valence band, and the curves follow it. Its first orbital might give a lower barrier.", "In r²SCAN the level lies outside the gap, so one of the two charges would give up its carrier to a band.", "A level that involves a strongly relaxed state can depend on the cell. "]}, "run_times": ["HSE06 relaxation and search for lower electronic states in our DFT code, 4 runs (144 atoms): 22 to 37 s each on one H200.", "HSE06 in our DFT code: both charges' relaxations, the points of both curves, and the searches for lower electronic states (144 atoms): 154 s on one H200.", "HSE06 relaxation of the perfect supercell, and band edges in the primitive cell, in our DFT code (144 atoms): 15 s on one H200.", "HSE06 electron–phonon couplings with the band edges in our DFT code (144 atoms): 137 s on one H200.", "DD-r²SCAN in our DFT code: both charges' relaxations, the points of both curves, and the searches for lower electronic states (144 atoms): 360 s on one H200.", "DD-r²SCAN relaxation of the perfect supercell, and band edges in the primitive cell, in our DFT code (144 atoms): 14 s on one H200.", "HISS in our DFT code: both charges' relaxations, the points of both curves, and the searches for lower electronic states (144 atoms): 356 s on one H200.", "HISS relaxation of the perfect supercell, and band edges in the primitive cell, in our DFT code (144 atoms): 24 s on one H200.", "r²SCAN in our DFT code: both charges' relaxations, the points of both curves, and the searches for lower electronic states (144 atoms): 836 s on 32 vCPUs (Intel Xeon).", "r²SCAN relaxation of the perfect supercell, and band edges in the primitive cell, in our DFT code (144 atoms): 10 s on 32 vCPUs (AMD EPYC)."]}